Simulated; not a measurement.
{"formula": "Y2Ru3Ge", "space_group": "R-3m", "property": "relaxed structure and formation energy", "method": {"name": "r²SCAN", "program": "dft", "known_error": "On alloys and other crystals with few anions or none in our tests, it missed measured formation enthalpies by 0.05 eV per atom and volumes by 1.5% on average. Its competing phases and elements may have used any of our builds. Put on one zero, their energies agreed within 0.13 meV per atom in nine of ten, but about one magnetic run in fifty ended in another state."}, "notes": ["A learned potential took the relaxation's first steps, and DFT finished it. No distortion of lower symmetry was looked for, except any that an order of spins or orbitals brings, so the crystal may be unstable against one.", "The hull is built from a list of measured and predicted phases of these elements, in the same method. Most of those were relaxed by a learned potential and then loosely by DFT, which in a few left the potential's cell as it was.", "In our tests the cohesive energies of 22 transition metals missed by 0.4 eV per atom on average, and a compound carries its elements' errors in proportion.", "The states at the Fermi level are averaged over about 0.1 eV.", "The formation energy is relative to hcp Y (ferromagnetic in r²SCAN, unlike the real metal; the moments lower that metal by about 40 meV per Y atom), hcp Ru and diamond Ge.", "Our list of phases has no other structure of this formula, so none was compared.", "The calculation leaves out spin–orbit coupling, which is strong on Ru, and can change or remove the moments, and with them the order and any gap.", "r²SCAN can give a metal moments that are too large, or that the real one lacks, and can choose the wrong order."], "caution": "Some of these results are doubtful; see the notes after them.", "structure": {"cell": {"a": 5.437, "c": 12.531}, "sites": [["Y", "6c", 0, 0, 0.3752], ["Ru", "9d", 0.5, 0, 0.5], ["Ge", "3a", 0, 0, 0]], "relaxed_in": "r²SCAN", "before_relaxation": {"source": "a calculated one from the Alexandria database", "space_group": "R-3m", "cell": {"a": 5.54, "c": 12.215}, "sites": [["Y", "6c", 0, 0, 0.3723], ["Ru", "9d", 0.5, 0, 0.5], ["Ge", "3a", 0, 0, 0]]}}, "values": {"formation_energy_eV_per_atom": -0.477, "energy_above_hull_meV_per_atom": 85, "cohesive_energy_eV_per_atom": 5.64, "band_gap_eV": 0.0, "states_at_fermi_level_per_eV_per_atom": 0.71, "unenhanced_sommerfeld_coefficient_mJ_per_K2_per_mol_of_atoms": 1.67, "density_g_per_cm3": 8.6, "volume_Å3_per_atom": 17.82, "magnetic_order": "ferromagnetic", "kind_of_order_is_decided_in_this_method": false, "net_moment_μB_per_formula_unit": 2.03, "dimensions_of_bonding": 3, "is_polar": false, "nearest_neighbours_Å": {"Ru–Ge": 2.61, "Y–Ru": 3.05}, "neighbours": {"Y": "9 Ru (3 at 3.05 and 6 at 3.14 Å), 4 Y (1 at 3.13 and 3 at 3.31 Å) and 3 Ge at 3.18 Å", "Ru": "2 Ge at 2.61 Å, 4 Ru at 2.72 Å and 6 Y (2 at 3.05 and 4 at 3.14 Å)", "Ge": "6 Ru at 2.61 Å and 6 Y at 3.18 Å [icosahedron]"}, "lowest_mixture_of_other_formulas": [{"formula": "YRu2", "space_group": "P6_3/mmc", "share_of_atoms": 0.5, "formation_energy_eV_per_atom": -0.314, "structure_is_from": "the Materials Project"}, {"formula": "YRuGe", "space_group": "I4/mmm", "share_of_atoms": 0.5, "formation_energy_eV_per_atom": -0.809, "structure_is_from": "OQMD"}], "energy_above_that_mixture_meV_per_atom": 85}, "notes_on_the_results": {"notes": ["The magnetic order is undecided, since the lowest states are too close to rank with confidence."]}, "run_times": {"relaxation_and_ground_state": ["The learned potential PET-MAD, first guess at the structure, which DFT may not use (6 atoms): 19 s on 4 vCPUs (AMD EPYC).", "r²SCAN single point, 7 runs: from 10 s (6 atoms, 484 k-points, light settings) to 31 s (6 atoms, 1,024 k-points, spin-polarised) on 4 vCPUs, summing to 2.0 min.", "r²SCAN single point, 7 runs (spin-polarised): from 6 s (6 atoms, 484 k-points, light settings) to 27 s (12 atoms, 224 k-points, light settings) on 16 vCPUs, summing to 1.7 min.", "r²SCAN relaxation (6 atoms, 7×7×7 k-mesh, spin-polarised, 5 steps): 7 s on 16 vCPUs (AMD EPYC).", "r²SCAN relaxation (12 atoms, 192 k-points, spin-polarised, 7 steps): 88 s on 16 vCPUs (AMD EPYC).", "r²SCAN single point (12 atoms, 500 k-points, spin-polarised): 62 s on 16 vCPUs (Intel Xeon).", "r²SCAN single point with band energies (6 atoms, 1,024 k-points, bands at 247 k-points, spin-polarised): 19 s on 16 vCPUs (Intel Xeon).", "Together these used 84 vCPU-minutes."]}}